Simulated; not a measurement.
{"formula": "HgGa4As4Se", "space_group": "R3m", "property": "point defect", "of": {"defect": "interstitial H"}, "method": {"name": "HSE06 supercell at one k-point, with the atoms held where r²SCAN+rVV10 left them after a search in PBEsol, and corrected for its size", "program": "VASP 6.6.1, with our DFT code for the band gap and the permittivities, and pydefect 0.10.1 for the correction", "known_error": "Hydrogen's levels were 0.09 eV from measured ones on average in eight semiconductors."}, "notes": ["Charges from +1 to −1 were calculated, in a supercell of 70 atoms whose images lie 10.7 Å apart. There, at one mean-value k-point, away from Γ, VASP relaxed eleven defect structures with PBEsol, and then, with r²SCAN+rVV10, the best at each charge that the defect held. A relaxation stops, often at its first step in the second functional, once it is predicted to gain under 4 meV more in the first or 8 meV in the second, and that gain is counted. One that runs out of steps may have up to 50 meV left. The size correction (after Kumagai and Oba) uses a static permittivity of 14.7 to 15.8 by axis.", "Only its likeliest places were calculated, so a lower one may have been missed. Only the nearest neighbours are listed, so longer bonds may be left out.", "A shallow level's depth isn't the hybrid's own, since the model takes its mass and permittivity from the study in r²SCAN.", "The remaining notes are on the crystal's structure and ground state.", "Without spin–orbit coupling, a narrow gap in r²SCAN+rVV10 of a compound of Sb, Te, Hg or Tl can be too wide as well as too narrow.", "With spin–orbit coupling a gap in r²SCAN+rVV10 is usually too narrow, so it needn't be nearer the real one than the gap without."], "structure": {"cell": {"a": 4.026, "c": 50.365}, "sites": [["Hg", "3a", 0, 0, 0], ["Ga", "3a", 0, 0, 0.1949], ["Ga", "3a", 0, 0, 0.3992], ["Ga", "3a", 0, 0, 0.5925], ["Ga", "3a", 0, 0, 0.7971], ["As", "3a", 0, 0, 0.0503], ["As", "3a", 0, 0, 0.2436], ["As", "3a", 0, 0, 0.4479], ["As", "3a", 0, 0, 0.8457], ["Se", "3a", 0, 0, 0.6402]], "relaxed_in": "r²SCAN+rVV10", "starting_structure": "a calculated one, made by putting other elements into a structure from the Materials Project or the Crystallography Open Database and relaxing it with the learned potential PET-OMat"}, "values": {"host_band_gap_eV": 0.98, "stable_charges": [1, 0], "transition_levels": [{"charges": "+1/0", "above_valence_band_eV": 0.98, "below_conduction_band_eV": 0.0, "kind": "shallow donor"}]}, "ground_state": {"method": "r²SCAN+rVV10", "program": "our DFT code", "energy_above_hull_meV_per_atom": 17, "magnetic_order": "none"}, "notes_on_the_results": {"notes": ["VASP then ran HSE06 on two of the defect's structures and on the perfect cell, with the atoms held. Those are the states that were stable in r²SCAN or might become so, and the hybrid hasn't tested any other charge. The valence-band top is the perfect cell's highest level, moved by r²SCAN's step from its k-point to the true top, and the gap of 1.0 eV is HSE06's by our DFT code. These values leave out spin–orbit coupling, which narrows the ground state's gap by 0.11 eV.", "As the Fermi level rises through the gap, the defect's charge goes from +1 to 0. (+1/0) is shallow: no deeper state of its electron was found, and a hydrogen-like model with a calculated band mass of 0.067 free-electron masses binds it by under 0.01 eV. No negative state was found to be stable in the gap (though the crossing (+1/−1) lies only 0.03 eV inside the conduction band).", "Counting from the valence-band top, the study from r²SCAN+rVV10's energies, in the same gap, has (+1/−1) at 0.89 eV.", "At a charge of +1, it has 1 Se at 1.50 Å."]}, "run_times": {"this_property": ["Our DFT code, r²SCAN single point, 2 runs (10 atoms): 11 s (49 k-points) and 15 s (196 k-points) on 4 vCPUs (AMD EPYC).", "Our DFT code, r²SCAN single point with band energies (10 atoms, 121 k-points, bands at 88 k-points): 20 s on 16 vCPUs (AMD EPYC).", "Our DFT code, r²SCAN single point with band energies (10 atoms, 121 k-points, bands at 3 k-points): 15 s on 4 vCPUs (AMD EPYC).", "Our DFT code, HSE06 single point (10 atoms, 100 k-points): 1.9 min on 16 vCPUs (AMD EPYC).", "Our DFT code, r²SCAN single point with band energies (10 atoms, 100 k-points, bands at 4 k-points): 12 s on 4 vCPUs (AMD EPYC).", "Our DFT code, r²SCAN DFPT Γ-point phonons, permittivity and Born charges with their ground state (10 atoms, 196 k-points, further k-points of its own for the field's response): 3.1 min on 16 vCPUs (AMD EPYC).", "pydefect, finite-size charge corrections, 13 runs: 2 to 3 s each on 4 vCPUs (AMD EPYC), summing to 27 s.", "Its runs, timed or not, include those on the perfect crystal, and the semilocal search for the defect's structures."]}}